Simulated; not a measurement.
{"material": "amorphous Si₄₉Al₂₂B₂₁Zn₈ oxide", "nominal_atomic_percent": {"Al": 8.13, "B": 7.76, "O": 63.03, "Si": 18.11, "Zn": 2.96}, "how_its_cells_were_made": "The learned potential PET-MAD-S 1.6 cooled 6 melts of about 100 atoms (starting temperature 4300 to 4500 K) at 120 K/ps, with its pressure corrected to DFT's, to 45% of their starting temperature, and then to 300 K in a few ps. VASP, in r²SCAN+rVV10 without spin, then relaxed each glass's atoms and volume at 0 K. Springs kept the hot anions from pairing. So fast a quench leaves more disorder than a real glass has, and the composition may really crystallise or unmix.", "caution": "Some of these results are doubtful; see the notes after them.", "cells": 6, "density": {"method": "The volume that VASP's r²SCAN+rVV10 gave after the learned potential's quench.", "known_error": "It was 4% from the measured density (root mean square) in 45 oxide glasses and dense films.", "g_per_cm3": 2.48}, "thermal_conductivity": {"method": "Calculated by the harmonic theory of Allen and Feldman, in r²SCAN+rVV10 without spin, by our plane-wave PAW DFT code. That relaxed each cell's atoms again at its volume, to 0.003 eV/Å, and found its force constants by perturbation theory, at 500 eV and Γ. They were interpolated to 4×4×4 wavevectors, with the long-ranged forces of the Born charges. A mode's diffusivity sums its couplings to the others by the heat flux, and we gave that sum's delta function a Gaussian's standard deviation of 1.5 to 1.6 meV, which is four spacings of the lower half of the modes. The modes have Bose–Einstein statistics, and the structure is frozen at every temperature. Anharmonicity, the long free paths of sound waves, any electrons' heat and a film's interfaces are left out.", "known_error": "It usually reads low, and it failed its check on films. For about 55 bulk oxide glasses at room temperature, it gave a median 0.8 of the measured value, and 0.65 to 1.1 for eight in ten. About a quarter of those were measured as diffusivities, which we multiplied by our own heat capacities. For 19 oxide and nitride films the median was 0.8 too, but that range was 0.5 to 1.6, and it predicted the changes between one laboratory's films no better than assuming none. In–Zn and In–Ga–Zn oxides read 0.45 to 0.75, and no oxide of Hf or Zr could be checked. Other temperatures are nearly unchecked, and the cold values can be much lower still, as Si₃N₄'s was at 100 K.", "numerical_tests": "In tests on three to fourteen oxide cells each, other k-points, a higher cutoff or HSE06 moved the value at 300 K by under 2%. Twice the atoms moved Al₂O₃'s by 2%, and SiO₂'s by −1 ± 8%. VASP's force constants, with our own sum, agreed within 3% in two cells.", "at_300_k_w_per_m_k": 0.808, "its_standard_error_over_the_cells": 0.03, "by_cell_at_300_k_w_per_m_k": {"1": 0.851, "2": 0.821, "3": 0.88, "4": 0.826, "5": 0.687, "6": 0.786}, "thermal_diffusivity_at_300_k_mm2_per_s": 0.44, "by_temperature_w_per_m_k": {"100 K": 0.399, "150 K": 0.556, "200 K": 0.667, "250 K": 0.748, "300 K": 0.808, "400 K": 0.891, "500 K": 0.943, "600 K": 0.977}}, "minimum_thermal_conductivity": {"method": "Cahill and Pohl's formula, for comparison, with the speeds of sound from Voigt's averages of VASP's r²SCAN+rVV10 elastic constants. For those a learned potential proposed how the ions follow a strain.", "known_error": "For about 75 oxides and nitrides, the value at 300 K was a median 1.0 times the measured one, and 0.7 to 1.6 for eight in ten. Such cells' Young's moduli average about a fifth under the measured ones, so the speeds are probably a tenth low.", "longitudinal_and_transverse_speeds_km_per_s": [5.5, 3.15], "at_300_k_w_per_m_k": 1.0, "at_high_temperature_w_per_m_k": 1.2}, "thermodynamics": {"method": "Our harmonic sums over the same r²SCAN+rVV10 modes of our DFT code, at constant volume.", "known_error": "They weren't checked against measurements. They leave out anharmonicity, expansion, the glass transition and the configurational entropy.", "heat_capacity_j_per_g_k": {"100 K": 0.275, "150 K": 0.422, "200 K": 0.547, "250 K": 0.652, "300 K": 0.74, "400 K": 0.875, "500 K": 0.968, "600 K": 1.03}, "vibrational_entropy_at_300_k_j_per_k_and_mole_of_atoms": 14.7, "zero_point_energy_mev_per_atom": 104.0}, "vibrations": {"method": "Our sums over the same harmonic r²SCAN+rVV10 modes and Allen–Feldman diffusivities of our DFT code, with the cells pooled. A participation ratio is 1 where all atoms share a mode's energy equally.", "known_error": "They weren't checked against measurements. In four cells of various glasses, VASP's wavenumbers agreed within about 5 cm⁻¹ (root mean square). So small a cell describes the lowest band poorly, and overstates a localised mode's participation ratio.", "columns": ["per cent of the modes", "their mean diffusivity in mm²/s", "per cent of the conductivity at 300 K", "their mean participation ratio at Γ", "per cent of the infrared intensity at Γ, by the Born charges of every cell"], "by_wavenumber_per_cm": {"0 to 100": [6.7, 0.726, 18.2, 0.34, 0.2], "100 to 200": [12.6, 0.586, 27.0, 0.41, 0.9], "200 to 300": [11.6, 0.505, 19.9, 0.44, 1.5], "300 to 400": [11.8, 0.411, 14.7, 0.45, 4.0], "400 to 500": [10.2, 0.313, 8.4, 0.41, 7.2], "500 to 600": [6.9, 0.263, 4.0, 0.33, 5.0], "600 to 700": [7.2, 0.251, 3.2, 0.26, 5.2], "700 to 800": [6.5, 0.237, 2.2, 0.27, 6.0], "800 to 900": [5.3, 0.133, 0.8, 0.16, 7.9], "900 to 1000": [3.6, 0.085, 0.3, 0.12, 7.3], "1000 to 1100": [6.2, 0.135, 0.5, 0.12, 20.5], "1100 to 1200": [5.6, 0.208, 0.6, 0.15, 13.6], "1200 to 1300": [1.7, 0.135, 0.1, 0.06, 4.2], "1300 to 1400": [1.8, 0.131, 0.1, 0.05, 7.6], "1400 to 1500": [1.7, 0.149, 0.0, 0.04, 7.2], "1500 to 1600": [0.4, 0.08, 0.0, 0.02, 1.2]}}, "dielectric_response": {"method": "Perturbation theory in r²SCAN+rVV10 by our DFT code, on a shifted 2×2×2 mesh, with the ions' part from the harmonic modes at Γ. One soft mode can dominate that part in a cell, so these are medians over every cell.", "known_error": "These weren't themselves checked against measurements. In 356 oxide cells both constants were a median 2% above those of a method in VASP, whose static constant erred by about 25% against measured oxides. That one was 1.6 to 1.8 times too high for five of nine films with much La or Zr, and only 0.4 to 0.6 of the four highest measured constants, those of Nb₂O₅, SrTa₂O₆, LaLuO₃ and a bismuth borate.", "electronic_dielectric_constant": 2.35, "static_dielectric_constant": 5.11, "mean_born_charges_e": {"Al": 2.72, "B": 2.21, "O": -1.64, "Si": 3.21, "Zn": 2.02}}, "notes_on_the_results": {"caution": ["In these cells, as last relaxed in r²SCAN+rVV10 by our DFT code, boron has only two neighbours within 2 Å at 1 of 47 sites. The learned potential's fast quench often leaves such atoms, which a real glass needn't have. In r²SCAN+rVV10, cells with them typically have a harmonic mode at 1,800 to 2,100 cm⁻¹, which cells without them lack."]}, "run_times": ["r²SCAN+rVV10 relaxation, perturbation theory with a field and Allen–Feldman sums in our DFT code, 6 runs (100 to 103 atoms): 382 to 440 s each on 16 vCPUs (AMD EPYC)."]}